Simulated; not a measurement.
{"formula": "C10H15NO2S", "space_group": "P2_1", "property": "band gap", "method": {"name": "HSE06, without phonons or spin–orbit coupling, but for the values that name the coupling", "program": "dft", "known_error": "In our tests on crystals of molecules or rare-gas atoms, HSE06's gap was 2 to 4.6 eV narrower than our G₀W₀'s and 3.8 narrower than one measured band gap, though 0.3 above one edge of absorption."}, "notes": ["Coordinates of k are in the reciprocal axes of the conventional cell."], "structure": {"cell": {"a": 6.727, "b": 6.198, "c": 12.265, "beta": 101.33}, "sites": [["C", "2a", 0.1048, 0.0117, 0.3732], ["C", "2a", 0.1234, 0.8367, 0.3042], ["C", "2a", 0.1826, 1, 0.4862], ["C", "2a", 0.2251, 0.6465, 0.3478], ["C", "2a", 0.2574, 0.2785, 0.8487], ["C", "2a", 0.2608, 0.0481, 0.8063], ["C", "2a", 0.2798, 0.8114, 0.5301], ["C", "2a", 0.3006, 0.6376, 0.4625], ["C", "2a", 0.3507, 0.2922, 0.9725], ["C", "2a", 0.3623, 0.4334, 0.7816], ["H", "2a", 0.0325, 0.1576, 0.3364], ["H", "2a", 0.0631, 0.6776, 0.0237], ["H", "2a", 0.1684, 0.1375, 0.5387], ["H", "2a", 0.2063, 0.5187, 0.2064], ["H", "2a", 0.1815, 0.0349, 0.7199], ["H", "2a", 0.1921, 0.9352, 0.8562], ["H", "2a", 0.2876, 0.1715, 0.0211], ["H", "2a", 0.3004, 0.4208, 0.6926], ["H", "2a", 0.3305, 0.4516, 1.0061], ["H", "2a", 0.345, 0.8012, 0.6181], ["H", "2a", 0.3498, 0.6, 0.8079], ["H", "2a", 0.3781, 0.4919, 0.496], ["H", "2a", 0.4187, 0.0018, 0.8098], ["H", "2a", 0.5133, 0.2633, 0.9819], ["H", "2a", 0.5228, 0.3904, 0.7958], ["O", "2a", 0.0022, 0.0914, 0.1327], ["O", "2a", 0.254, 0.4759, 0.2862], ["N", "2a", 0.1288, 0.7025, 0.1054], ["S", "2a", 0.0093, 0.863, 0.1632]], "relaxed_in": "r²SCAN+rVV10", "starting_structure": "a measured one from the Crystallography Open Database"}, "values": {"band_gap_eV": 4.29, "gap_type": "direct", "valence_top_at": "zone-boundary point k = (0, 0, 0.5)", "conduction_bottom_at": "zone-boundary point k = (0, 0, 0.5)", "least_direct_gap_eV": 4.29, "band_gap_with_spin_orbit_eV": 4.29}, "ground_state": {"method": "r²SCAN+rVV10", "program": "dft", "energy_above_hull_meV_per_atom": 183, "band_gap_eV": 3.51, "magnetic_order": "none"}, "notes_on_the_results": {"notes": ["The conduction bands are as low at a point near k = (0, 0.2, 0.5), to within 0.01 eV.", "Spin–orbit coupling doesn't change the gap in r²SCAN on this structure, and so is taken not to change HSE06's.", "The remaining notes are on the crystal's structure and ground state.", "Its volume ends 8% smaller than in the measured structure from which it began. The calculation leaves out thermal and zero-point expansion."]}, "run_times": {"this_property": ["HSE06 single point with band energies (58 atoms, 12 k-points, bands at 7 k-points): 36 s on 16 vCPUs (AMD EPYC).", "r²SCAN single point, 2 runs (58 atoms): 7 s (24 k-points) and 16 s (90 k-points) on 16 vCPUs (AMD EPYC).", "r²SCAN single point with band energies, 2 runs (58 atoms, 24 k-points): 19 s (bands at 31 k-points) and 27 s (bands at 74 k-points) on 16 vCPUs (AMD EPYC).", "r²SCAN+SOC single point with band energies (58 atoms, 24 k-points, with a search for the band edges over many further k-points): 1.8 min on 16 vCPUs (AMD EPYC).", "Together these used 56 vCPU-minutes.", "Of these, the runs added for a study of the band edges with spin–orbit coupling (methods run: r²SCAN, r²SCAN+SOC) used 46 vCPU-minutes.", "A calculation may also rest on runs that weren't added for it."]}}